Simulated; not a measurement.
{"formula": "MgAu6Ge", "space_group": "P4/mmm", "property": "plasma frequency and Fermi velocity", "method": {"name": "r²SCAN", "program": "The DFT code and BoltzTraP2 26.3.1", "known_error": "In our tests on 28 metals, its plasma frequencies missed the measured ones by 13% in the median and were mostly too high, most of all in the magnets Fe and FeSn, at 1.7 and 2.6 times the measured."}, "notes": ["BoltzTraP2 interpolated the bands from 354 irreducible k-points. The sums over the Fermi surface are at 300 K, without spin–orbit coupling. The plasma frequency is Drude's, unscreened. All electrons are taken to have one mean free path λ, which isn't calculated. Correlations that make electrons heavier are left out."], "structure": {"cell": {"a": 4.109, "c": 8.327}, "sites": [["Mg", "1a", 0, 0, 0], ["Au", "1c", 0.5, 0.5, 0], ["Au", "1d", 0.5, 0.5, 0.5], ["Au", "4i", 0, 0.5, 0.2448], ["Ge", "1b", 0, 0, 0.5]], "relaxed_in": "r²SCAN", "starting_structure": "a calculated one from the Alexandria database"}, "values": {"plasma_frequency_eV": 5.67, "rms_fermi_velocity_1e5_m_per_s": 7.99, "resistivity_times_mean_free_path_1e-16_ohm_m2": 12.9, "lowest_plasma_frequency_eV": 5.57, "highest_plasma_frequency_eV": 5.71, "resistivity_times_mean_free_path_along_best_axis_1e-16_ohm_m2": 12.8, "resistivity_times_mean_free_path_along_worst_axis_1e-16_ohm_m2": 13.1}, "ground_state": {"method": "r²SCAN", "program": "dft", "energy_above_hull_meV_per_atom": 102, "magnetic_order": "none"}, "notes_on_the_results": {"notes": ["The plasma frequency is 5.71 eV in the ab plane and 5.57 along c, with a root mean square of 5.67. On their own k-mesh, these sums have 0.34 states per eV and atom at the Fermi level.", "The resistivity times λ is 12.8 × 10⁻¹⁶ Ω m² in the ab plane and 13.1 along c, with a harmonic mean of 12.9."]}, "run_times": {"this_property": ["r²SCAN single point with band energies, 2 runs (8 atoms, 294 k-points): 17 s (bands at 65 k-points) and 26 s (bands at 147 k-points) on 4 vCPUs (Intel Xeon).", "r²SCAN single point with band energies, 3 runs (8 atoms, 294 k-points): from 12 s to 20 s (both of those: bands at 320 k-points) on 16 vCPUs, summing to 46 s.", "BoltzTraP2, band interpolation and Boltzmann transport, 3 runs (8 atoms, 4 bands): from 10 s (65 irreducible k-points) to 12 s (147 irreducible k-points) on 4 vCPUs (AMD EPYC), summing to 33 s.", "Together these used 17 vCPU-minutes."]}}